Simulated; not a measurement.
{"formula": "Bi3In3S8", "space_group": "R-3m", "property": "band gap", "method": {"name": "HSE06, without phonons or spin–orbit coupling, but for the values that name the coupling", "program": "dft", "known_error": "In our tests HSE06 closed several narrow gaps, of up to 0.3 eV, and an optical one of 0.75 eV. A zero can also be false where the real crystal has a lower symmetry."}, "notes": ["The calculation keeps the crystal's symmetry, so it could miss a gap that needs orbitals or charges to order, or atoms to pair."], "structure": {"cell": {"a": 8.145, "c": 19.346}, "sites": [["Bi", "9d", 0.5, 0, 0.5], ["In", "3a", 0, 0, 0], ["In", "6c", 0, 0, 0.3817], ["S", "6c", 0, 0, 0.2487], ["S", "18h", 0.1568, 0.8432, 0.0806]], "relaxed_in": "r²SCAN+rVV10", "starting_structure": "a calculated one from the Alexandria database"}, "values": {"band_gap_eV": 0.0, "band_gap_with_spin_orbit_eV": 0.0}, "ground_state": {"method": "r²SCAN+rVV10", "program": "dft", "energy_above_hull_meV_per_atom": 125, "band_gap_eV": 0.0, "band_gap_with_spin_orbit_eV": 0.0, "magnetic_order": "none"}, "notes_on_the_results": {"notes": ["When HSE06 is made self-consistent with spin–orbit coupling, there is still no gap.", "The remaining notes are on the crystal's structure and ground state.", "Spin–orbit coupling takes the ground state's density of states at the Fermi level from 0.22 to 0.32 per eV per atom."]}, "run_times": {"this_property": ["HSE06 single point with band energies (14 atoms, 50 k-points, bands at 4 k-points): 1.8 min on 16 vCPUs (AMD EPYC).", "r²SCAN+SOC single point with band energies (14 atoms, 80 k-points, with a search for the band edges over many further k-points): 14 s on 16 vCPUs (AMD EPYC).", "HSE06+SOC single point with band energies (14 atoms, 50 k-points, bands at 3 k-points): 6.1 min on 32 vCPUs (AMD EPYC).", "r²SCAN single point (14 atoms, 3×3×3 k-mesh): 6 s on 4 vCPUs (AMD EPYC).", "r²SCAN single point (14 atoms, 7×7×7 k-mesh): 6 s on 16 vCPUs (AMD EPYC).", "r²SCAN single point with band energies (14 atoms, 5×5×5 k-mesh, bands at 91 k-points): 11 s on 16 vCPUs (AMD EPYC).", "Together these used 3.9 vCPU-hours."]}}